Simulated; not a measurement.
{"formula": "Ni9Ge2Sb", "space_group": "P4/mmm", "property": "Bader charges", "method": {"name": "r²SCAN, with Bader's analysis of the density", "program": "our DFT code", "known_error": "In our tests on over 100 crystals, our DFT code's and VASP's mean charges of an element differed by 0.01 e in the median, and by about 0.3 e at most, in perchlorates, where our DFT code's match a calculation with all the electrons."}, "notes": ["Sites are numbered by element in the order of the structure's list, and are given only where an element's atoms differ by 0.05 e or more.", "A Bader charge is not an oxidation state: in a salt it's usually smaller, and in an alloy it also counts how the atoms share the space.", "Our own script averages the atoms' charges, and gives any maximum of the density on a bond between two like atoms of a non-metal or metalloid to those atoms.", "Electrons between the atoms, as in an electride, count as an atom's unless the density has a maximum there.", "The values leave out spin–orbit coupling."], "values": {"mean_charges_e": {"Ni": -0.09, "Ge": 0.2, "Sb": 0.38}, "charges_of_unlike_sites_e": {"Ni1": -0.15, "Ni2": -0.08, "Ni3": -0.06, "Ni4": -0.09}, "mean_basin_volumes_Å3": {"Ni": 10.9, "Ge": 12.6, "Sb": 15.6}}, "structure": {"cell": {"a": 3.595, "c": 10.708}, "sites": [["Ni", "1a", 0, 0, 0], ["Ni", "2e", 0, 0.5, 0.5], ["Ni", "2g", 0, 0, 0.3373], ["Ni", "4i", 0, 0.5, 0.1764], ["Ge", "2h", 0.5, 0.5, 0.3392], ["Sb", "1c", 0.5, 0.5, 0]], "relaxed_in": "r²SCAN", "starting_structure": "a calculated one from the Alexandria database"}, "ground_state": {"method": "r²SCAN", "program": "our DFT code", "energy_above_hull_meV_per_atom": 17, "magnetic_order": "none"}, "run_times": {"this_property": ["Our DFT code, r²SCAN single point with Bader charges (12 atoms, 600 k-points): 49 s on 4 vCPUs (AMD EPYC)."]}}